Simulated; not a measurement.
{"formula": "DyFe3(BO3)4", "space_group": "P3_121", "property": "refractive index and optical absorption", "method": {"name": "r²SCAN+U by independent particles, moved to HSE06's gap, without excitons, local fields, phonons or spin–orbit coupling", "program": "our DFT code", "known_error": "We have no test on magnets or with 4f electrons held in the core, and in our tests on 54 other crystals with direct gaps over 1.2 eV, it missed the refractive index measured below the gap by 3% on average."}, "notes": ["In a magnet one shift for all transitions is crude, and those within an ion's own shell, which colour many such crystals, are missing. The 4f electrons of Dy are held in the core, so every transition from or to them is missing, and the real crystal can absorb light below these onsets.", "The onsets share the error of HSE06's gap. In our tests on 44 magnetic insulators of 3d metals, HSE06 missed the measured gap, mostly an edge of absorption, by 0.7 eV on average, and was usually too wide.", "The remaining notes are on the crystal's structure and ground state.", "Dy is calculated as trivalent, with its 4f electrons held in the core, so their moment and levels are left out. Its PAW file is pslibrary's, regenerated with an added f projector that was set by agreement with VASP.", "In our tests on oxides, the gap in r²SCAN with a U missed measured ones by 0.5 eV on average, and was about as often too wide as too narrow.", "r²SCAN+U can choose the wrong magnetic order, or give one to a crystal that really has none."], "structure": {"cell": {"a": 9.523, "c": 7.568}, "sites": [["Dy", "3a", 0.336, 0, "1/3"], ["Fe", "3a", 0.8833, 0, "1/3"], ["Fe", "6c", 0.2102, 0.6629, 0.9861], ["B", "3b", 0.3317, 0, "5/6"], ["B", "3b", 0.7786, 0, "5/6"], ["B", "6c", 0.1282, 0.6784, 0.4818], ["O", "3b", 0.1877, 0, "5/6"], ["O", "3b", 0.9224, 0, "5/6"], ["O", "6c", 0.0038, 0.5301, 0.8531], ["O", "6c", 0.1234, 0.818, 0.5105], ["O", "6c", 0.1453, 0.4747, 0.1556], ["O", "6c", 0.1474, 0.7856, 0.1468], ["O", "6c", 0.2809, 0.7009, 0.4515]], "relaxed_in": "r²SCAN+U (U = 2.5 eV on Fe)", "starting_structure": "a calculated one from the Materials Project"}, "values": {"refractive_index_at_long_wavelengths": 1.93, "electronic_permittivity": 3.71, "refractive_index_at_589_nm": 1.98, "refractive_index_at_589_nm_by_polarisation": {"across c": 2.01, "along c": 1.92}, "birefringence_at_long_wavelengths": 0.079, "birefringence_at_589_nm": 0.087, "abbe_number": 22, "onset_of_direct_absorption_at_1_per_μm_eV": 3.85, "onset_above_band_gap_eV": 0.08, "onset_of_direct_absorption_at_10_per_μm_eV": 4.13, "direct_absorption_at_589_nm_per_μm": 0, "efficiency_of_an_ideal_solar_cell_0.5_μm_thick_by_direct_absorption_percent": 0.2}, "ground_state": {"method": "r²SCAN+U", "program": "our DFT code", "energy_above_hull_meV_per_atom": 19, "magnetic_order_without_4f_moments": "antiferromagnetic"}, "notes_on_the_results": {"notes": ["Every transition is moved up by 1.08 eV, which makes the least direct gap 3.77 eV, as in HSE06. That is also its band gap.", "The transition across r²SCAN+U's least direct gap is forbidden or nearly so: its Kane energy 2|p|²/m is under 0.01 eV. The first transition at that point whose mean Kane energy is 1 eV or more lies 1.47 eV higher.", "The polarisations' onsets lie close together: their spread, from where one reaches 1 per μm to where all do, is 0.06 eV.", "Up to 11 eV, the mean ε₂, smoothed by 0.1 eV, has a peak of 3.3 at 5.1 eV."]}, "run_times": {"this_property": ["Our DFT code, HSE06 single point with band energies (120 atoms, 9 k-points, bands at 2 k-points, spin-polarised): 34 min on 32 vCPUs (Intel Xeon).", "Our DFT code, r²SCAN+U single point with independent-particle optics (120 atoms, 36 k-points, 836 bands, k·p interpolation between the k-points, spin-polarised): 9.8 min on 16 vCPUs (AMD EPYC).", "Our DFT code, r²SCAN+U single point with independent-particle optics (120 atoms, 36 k-points, 1 k-point for the optics, 287 empty bands, spin-polarised): 6.2 min on 16 vCPUs (AMD EPYC).", "Together these used 22 vCPU-hours."]}}